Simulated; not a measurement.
{"formula": "Rb2Mg2TeO6", "space_group": "C2/m", "property": "refractive index and optical absorption", "method": {"name": "r²SCAN by independent particles, moved to HSE06's gap, without excitons, local fields, phonons or spin–orbit coupling", "program": "dft", "known_error": "In our tests on 54 crystals with direct gaps over 1.2 eV, it missed the refractive index measured below the gap by 3% on average, while Abbe numbers were about a quarter too high, and absorption near the edge was often only half the measured."}, "notes": ["If p, d or f levels of Te form a band edge, spin–orbit coupling mixes them, which can brighten a weak or forbidden transition, though not one that parity forbids, and can shrink the spread between polarisations.", "The remaining notes are on the crystal's structure and ground state.", "The gap in r²SCAN is typically 20 to 30% too narrow, by our tests."], "structure": {"cell": {"a": 5.399, "b": 9.236, "c": 6.832, "beta": 107.68}, "sites": [["Rb", "4g", 0, 0.1713, 0], ["Mg", "4h", 0, 0.3347, 0.5], ["Te", "2c", 0, 0, 0.5], ["O", "4i", 0.2464, 0, 0.3427], ["O", "8j", 0.2121, 0.1547, 0.6614]], "relaxed_in": "r²SCAN", "starting_structure": "a calculated one from the Alexandria database"}, "values": {"refractive_index_at_long_wavelengths": 1.7, "electronic_permittivity": 2.9, "refractive_index_at_589_nm": 1.72, "refractive_index_at_589_nm_by_polarisation": {"nearly perpendicular to the ab plane": 1.71, "at 4° from a": 1.73, "along b": 1.73}, "birefringence_at_long_wavelengths": 0.024, "birefringence_at_589_nm": 0.024, "abbe_number": 49, "onset_of_direct_absorption_at_1_per_μm_eV": 5.31, "onset_above_band_gap_eV": 0.51, "onset_of_direct_absorption_at_10_per_μm_eV": 5.74, "direct_absorption_at_589_nm_per_μm": 0, "efficiency_of_an_ideal_solar_cell_0.5_μm_thick_by_direct_absorption_percent": 0.0}, "ground_state": {"method": "r²SCAN", "program": "dft", "energy_above_hull_meV_per_atom": 0, "magnetic_order": "none"}, "notes_on_the_results": {"notes": ["Every transition is moved up by 1.09 eV, which makes the least direct gap 5.10 eV, as in HSE06. The band gap in HSE06 is 4.81 eV, and without phonons nothing is absorbed between the two.", "The transition across r²SCAN's least direct gap, at Γ, is forbidden or nearly so: its Kane energy 2|p|²/m is under 0.01 eV. The first transition at that point whose mean Kane energy is 1 eV or more lies 0.21 eV higher.", "Some polarisation reaches 1 per μm at 5.22 eV, and at 5.48 eV all of them do, a spread of 0.26 eV. The first polarisation lies at 7° from c and the last along b, 90° apart.", "Up to 12 eV, the mean ε₂, smoothed by 0.1 eV, has peaks of 1.4 at 6.8 eV, 0.92 at 7.7 eV and 6.0 at 10.5 eV.", "The onsets share the error of HSE06's gap. In our tests on crystals other than halides to which it gave 4 to 6 eV, HSE06 missed 14 measured band gaps by 0.4 eV on average, nearly always too narrow, and 28 edges of absorption by as much, either way."]}, "run_times": {"this_property": ["HSE06 single point with band energies (11 atoms, 36 k-points, bands at 3 k-points): 12 s on 16 vCPUs (Intel Xeon).", "r²SCAN single point with independent-particle optics (11 atoms, 96 k-points, 80 bands, k·p interpolation between the k-points): 44 s on 4 vCPUs (Intel Xeon).", "r²SCAN single point with independent-particle optics (11 atoms, 96 k-points, 1 k-point for the optics, 20 empty bands): 24 s on 4 vCPUs (Intel Xeon).", "Together these used 7.7 vCPU-minutes."]}}